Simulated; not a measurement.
{"formula": "LaPS4", "space_group": "P2_1/c", "property": "refractive index and optical absorption", "method": {"name": "r²SCAN+rVV10 by independent particles, moved to HSE06's gap, without excitons, local fields, phonons or spin–orbit coupling", "program": "dft", "known_error": "In our tests on 54 crystals with direct gaps over 1.2 eV, it missed the refractive index measured below the gap by 3% on average, while Abbe numbers were about a quarter too high, and absorption near the edge was often only half the measured."}, "notes": ["Local fields would lower the index and the absorption most for light polarised perpendicular to its layers. In our tests on four layered semiconductors, that index less the one within the layers was 0.2 to 0.6 too high, so a large birefringence may be half the real one, and a small one many times too small or of the wrong sign. r²SCAN+rVV10 misplaces the f levels of La, so the transitions from or to them are unreliable.", "The onsets share the error of HSE06's gap. In our tests on 150 semiconductors to which it gave 1 to 4 eV, HSE06 missed the measured gap by 0.3 eV on average, and was up to about 1 eV too narrow in ionic ones.", "The remaining notes are on the crystal's structure and ground state.", "The gap in r²SCAN+rVV10 is typically 20 to 30% too narrow, by our tests."], "caution": "The crystal's structure or ground state is in some doubt; see the notes after the results.", "structure": {"cell": {"a": 8.713, "b": 6.448, "c": 13.427, "beta": 124.96}, "sites": [["La", "4e", 0.074, 0.2166, 0.1657], ["P", "4e", 0.212, 0.2377, 0.4657], ["S", "4e", 0.068, 0.751, 0.5951], ["S", "4e", 0.2487, 0.5249, 0.8962], ["S", "4e", 0.2548, 0.0232, 0.8837], ["S", "4e", 0.3857, 0.2484, 0.1473]], "relaxed_in": "r²SCAN+rVV10", "starting_structure": "a guess, made by putting other elements into another crystal's structure, and relaxing or resizing it with learned potentials"}, "values": {"refractive_index_at_long_wavelengths": 2.26, "electronic_permittivity": 5.1, "refractive_index_at_589_nm": 2.36, "refractive_index_at_589_nm_by_polarisation": {"nearly perpendicular to the bc plane": 2.28, "along b": 2.36, "at 6° from c": 2.42}, "birefringence_at_long_wavelengths": 0.116, "birefringence_at_589_nm": 0.136, "abbe_number": 18, "onset_of_direct_absorption_at_1_per_μm_eV": 3.59, "onset_above_band_gap_eV": 0.45, "onset_of_direct_absorption_at_10_per_μm_eV": 4.19, "direct_absorption_at_589_nm_per_μm": 0, "efficiency_of_an_ideal_solar_cell_0.5_μm_thick_by_direct_absorption_percent": 1.0}, "ground_state": {"method": "r²SCAN+rVV10", "program": "dft", "energy_above_hull_meV_per_atom": 51, "magnetic_order": "none"}, "notes_on_the_results": {"notes": ["Every transition is moved up by 0.71 eV, which makes the least direct gap 3.21 eV, as in HSE06. The band gap in HSE06 is 3.14 eV, and without phonons nothing is absorbed between the two.", "The transition across r²SCAN+rVV10's least direct gap, at Γ, is weak: its Kane energy 2|p|²/m is 0.01 eV, as a mean over polarisations. That is summed over the 2 transitions within about 0.03 eV of the lowest. The first transition at that point whose mean Kane energy is 1 eV or more lies 1.24 eV higher.", "Direct absorption that is under 1 per μm, but can still matter in a thick piece, begins at the least direct gap of 3.21 eV.", "Some polarisation reaches 1 per μm at 3.51 eV, and at 3.74 eV all of them do, a spread of 0.23 eV. The first polarisation lies along b and the last at 13° from a, 90° apart.", "Up to 10 eV, the mean ε₂, smoothed by 0.1 eV, has a peak of 8.0 at 8.0 eV.", "Sunlight (AM1.5G) offers 1.2 mA/cm² above the band gap of 3.14 eV, of which a film 500 nm thick on a mirror, with no reflection at its front, absorbs 0.4 by direct transitions. With only the radiative loss of a perfect absorber with that gap, a film's efficiency would be 1.0%.", "The remaining notes are on the crystal's structure and ground state.", "The crystal lies 51 meV per atom above another structure of this formula, one from the Materials Project in space group I4_1/acd."]}, "run_times": {"this_property": ["HSE06 single point with band energies (24 atoms, 18 k-points, bands at 7 k-points): 42 s on 32 vCPUs (Intel Xeon).", "r²SCAN+rVV10 single point with independent-particle optics (24 atoms, 32 k-points, 16-point k-mesh for the optics, 240 bands, k·p interpolation between the k-points): 51 s on 16 vCPUs (AMD EPYC).", "r²SCAN+rVV10 single point with independent-particle optics (24 atoms, 32 k-points, 1 k-point for the optics, 97 empty bands): 22 s on 16 vCPUs (AMD EPYC).", "Together these used 42 vCPU-minutes."]}}